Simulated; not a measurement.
{"formula": "Ca4SbPO", "space_group": "I4mm", "property": "piezoelectric response", "method": {"name": "r²SCAN, from the Berry phases and stresses of strained cells, the Born charges and the vibrations at Γ, at 0 K", "program": "dft", "known_error": "In our tests of r²SCAN on three crystals like wurtzite, d₃₃ was 2 to 20% from the measured one, and a soft crystal's coefficients, or those whose electrons' and atoms' parts largely cancel, can be much further off."}, "notes": ["The coefficients are the independent ones of one domain, in Voigt's notation, with x along a and y in the plane of a and b. e is for a held strain, and d for a free crystal. Both change sign in the inverted crystal.", "The values leave out spin–orbit coupling.", "The remaining notes are on the crystal's structure and ground state.", "The gap in r²SCAN is typically 20 to 30% too narrow, by our tests.", "With spin–orbit coupling a gap in r²SCAN is usually too narrow, so it needn't be nearer the real one than the gap without."], "values": {"largest_longitudinal_e_C_per_m2": 0.71, "largest_longitudinal_d_pC_per_N": 8.5, "largest_shear_d_pC_per_N": 8.2, "size_of_hydrostatic_d_pC_per_N": 4.8, "largest_longitudinal_g_mV_m_per_N": 62.9, "largest_thickness_coupling_k2_percent": 3.9, "largest_shear_thickness_coupling_k2_percent": 1.7, "largest_clamped_film_e31f_C_per_m2": 0.3, "largest_harvesting_figure_GPa": 0.5, "e_C_per_m2": {"e15": -0.05, "e31": -0.04, "e33": 0.71}, "d_pC_per_N": {"d15": -1.4, "d31": -1.8, "d33": 8.5}, "elastic_constants_GPa": {"C11": 120, "C12": 29.8, "C13": 27.6, "C33": 95.8, "C44": 37.1, "C66": 43.6}}, "structure": {"cell": {"a": 4.565, "c": 16.026}, "sites": [["Ca", "2a", 0, 0, 0], ["Ca", "2a", 0, 0, 0.3506], ["Ca", "4b", 0, 0.5, 0.1572], ["Sb", "2a", 0, 0, 0.8033], ["P", "2a", 0, 0, 0.5309], ["O", "2a", 0, 0, 0.1444]], "relaxed_in": "r²SCAN", "starting_structure": "a calculated one from the Open Quantum Materials Database"}, "ground_state": {"method": "r²SCAN", "program": "dft", "energy_above_hull_meV_per_atom": 5, "magnetic_order": "none"}, "notes_on_the_results": {"notes": ["The longitudinal e is largest in size along c, at +0.71 C/m². Of that, −0.13 comes from the electrons with the atoms held, and +0.84 from the atoms' shifts, to which the vibration at 143 cm⁻¹ (65% Ca and 27% Sb, by kinetic energy) gives +0.56.", "A plate's most nearly longitudinal thickness vibration has a coupling k² of up to 3.9%, with the plate's normal along c. Along it, the static permittivity with the cell held is 14.5, and the stiffness against stretching is 96 GPa. A shear thickness vibration's k² is up to 1.7%, with the normal along (x, y, z) = (0.53, 0.00, 0.85). Its motion is along (x, y, z) = (0.82, 0.00, −0.58), with an e of 0.32 C/m² in size and a stiffness at zero field of 39.2 GPa. The static permittivity along that normal is 16.8.", "In a film that its substrate holds in the plane, the transverse coefficient e₃₁,f, which is the charge on its faces for a stretch in the plane, is up to 0.30 C/m² in size, with the film's normal along any direction 58° from c. With that normal, e₃₁,f is +0.30 C/m² for a stretch along (x, y, z) = (−0.53, 0.00, 0.85) if the normal lies between x and z, against −0.04 for one across that. Of the +0.30, −0.10 comes from the electrons with the atoms held, and +0.40 from the atoms' shifts, to which the vibration at 173 cm⁻¹ (54% P and 44% Ca, by kinetic energy) gives +0.32. The harvesting figure e₃₁,f²/ε is up to 0.50 GPa, with the normal along any direction 57° from c, where the film's relative permittivity is 20.2.", "In size, the largest longitudinal d is 8.5 pC/N, along c. The largest voltage coefficient g of a plate with electrodes on its faces, which is d over the free crystal's permittivity, both along its normal, is 62.9 mV m/N, along c. The largest shear coefficient of any cut is 8.2 pC/N in size, with the field along any direction 34° from c, and the shear in a plane that contains the field. The hydrostatic coefficient, which is the polarisation that an equal pressure on all sides gives, is 4.8 pC/N in size. For a field along the polar axis, in whichever sense gives the larger result, the least of the three principal strain coefficients is −1.8 pC/N."]}, "run_times": {"this_property": ["r²SCAN DFPT Γ-point phonons, permittivity and Born charges with their ground state (7 atoms, 100 k-points, 1,600-point k-mesh for the density and further k-points of its own for the field's response): 55 s on 16 vCPUs (AMD EPYC).", "r²SCAN single point with Berry-phase polarisation, 5 runs (7 atoms, 8×8×8 k-mesh): 20 to 37 s each on 4 vCPUs (AMD EPYC), summing to 2.4 min.", "Together these used 24 vCPU-minutes."]}}